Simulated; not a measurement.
{"formula": "K2SrVB5O12", "space_group": "P2_1", "property": "effective masses", "method": {"name": "r²SCAN without spin–orbit coupling or phonons, as the bare bands' conductivity masses, averaged over each edge's carriers at 300 K", "program": "The DFT code and BoltzTraP2 26.3.1"}, "notes": ["A carrier's mass is the harmonic mean over directions.", "The distance to the next band is the least at one k-point, among the states within 0.1 eV of the edge.", "A density-of-states mass gives the effective density of states at 300 K, and can lie under the conductivity mass where a band isn't parabolic.", "Values are capped at 50 mₑ. A heavier mass is only rough, and the interpolation's noise can make it far too light.", "Coordinates of k are in the reciprocal axes of the conventional cell.", "The remaining notes are on the crystal's structure and ground state.", "In a chromate or an alkali metal's vanadate, the gap in r²SCAN can be too wide, as four were by 15 to 23% in our tests."], "caution": "Some of these results are doubtful; see the notes after them.", "structure": {"cell": {"a": 6.633, "b": 8.405, "c": 9.981, "beta": 99.67}, "sites": [["K", "2a", 0.0976, 0, 0.4045], ["K", "2a", 0.1678, 0.5898, 0.2522], ["Sr", "2a", 0.432, 0.4666, 0.9724], ["V", "2a", 0.3382, 0.2579, 0.6934], ["B", "2a", 0.0209, 0.7773, 0.9065], ["B", "2a", 0.1222, 0.013, 0.072], ["B", "2a", 0.2787, 0.7741, 0.7425], ["B", "2a", 0.3393, 0.2239, 0.2], ["B", "2a", 0.4788, 0.7621, 0.5623], ["O", "2a", 0.0456, 0.6087, 0.9575], ["O", "2a", 0.0918, 0.7908, 0.7757], ["O", "2a", 0.127, 0.1644, 0.6251], ["O", "2a", 0.1469, 0.8724, 0.0102], ["O", "2a", 0.1945, 0.3242, 0.1137], ["O", "2a", 0.2724, 0.4427, 0.7303], ["O", "2a", 0.2886, 0.0559, 0.1678], ["O", "2a", 0.2921, 0.7818, 0.6051], ["O", "2a", 0.3454, 0.2511, 0.3463], ["O", "2a", 0.4509, 0.1742, 0.8426], ["O", "2a", 0.4542, 0.7552, 0.8373], ["O", "2a", 0.4737, 0.7583, 0.425]], "relaxed_in": "r²SCAN", "starting_structure": "a measured one from the Crystallography Open Database"}, "values": {"electron_mass_mₑ": "over 50", "electron_masses_by_direction_mₑ": {"along b": "over 50", "along [101]": "over 50", "at 23° from [10−1]": "over 50"}, "electron_density_of_states_mass_mₑ": 23, "effective_density_of_conduction_states_at_300_K_per_cm3": 2.8e+21, "conduction_bottom_at": "Γ", "distance_to_the_next_conduction_band_eV": 0.0, "hole_mass_mₑ": 31, "hole_masses_by_direction_mₑ": {"along b": 22, "along [101]": 22, "at 22° from [10−1]": "over 50"}, "hole_density_of_states_mass_mₑ": 18, "effective_density_of_valence_states_at_300_K_per_cm3": 1.9e+21, "valence_top_at": "zone-boundary point k = (0.5, 0, −0.5)", "distance_to_the_next_valence_band_eV": 0.0}, "ground_state": {"method": "r²SCAN", "program": "dft", "energy_above_hull_meV_per_atom": 0, "magnetic_order": "none"}, "notes_on_the_results": {"notes": ["Electrons, whose edge lies at Γ: 110 mₑ along b, 130 along [101] and 280 at 23° from [10−1], with a harmonic mean of 140. Their density-of-states mass, with all bands and valleys, is 23.2 mₑ. At the edge's own wavevector, the next band lies 0.04 eV higher. Among the states within 0.1 eV of the edge, that vertical distance falls to zero.", "Holes, whose edge lies at the zone-boundary point k = (0.5, 0, −0.5): 21.9 mₑ along b, 21.9 along [101] and 210 at 22° from [10−1], with a harmonic mean of 31.2. Their density-of-states mass, with all bands and valleys, is 17.9 mₑ. At the edge's own wavevector, the next band lies 0.09 eV lower. Among the states within 0.1 eV of the edge, that vertical distance falls to zero.", "A check of the slopes at some points suggests that the interpolation makes the electrons about 9% too heavy."], "on_the_method": {"known_error": "We have no test on bands as narrow as its electrons' and holes', whose masses depend strongly on the functional, and whose real carriers often hop as small polarons."}}, "run_times": {"this_property": ["r²SCAN single point with band energies, 4 runs (42 atoms, 24 k-points): from 36 s (bands at 38 k-points) to 2.7 min (bands at 320 k-points) on 16 vCPUs (AMD EPYC), summing to 6.2 min.", "BoltzTraP2, band interpolation and Boltzmann transport (42 atoms, 10 bands, 76 irreducible k-points): 4 s on 4 vCPUs (Intel Xeon).", "Together these used 1.7 vCPU-hours."]}}